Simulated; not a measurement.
{"formula": "Pt2CuGa3", "space_group": "R-3c", "property": "relaxed structure and formation energy", "method": {"name": "r²SCAN", "program": "our DFT code", "known_error": "On alloys and other crystals with few anions or none in our tests, it missed measured formation enthalpies by 0.05 eV per atom and volumes by 1.5% on average. Its competing phases and elements may have used any of our builds. Put on one zero, their energies agreed within 0.13 meV per atom in nine of ten, but about one magnetic run in fifty ended in another state."}, "notes": ["A learned potential took the relaxation's first steps, and DFT finished it. No distortion of lower symmetry was looked for, except any that an order of spins or orbitals brings, so the crystal may be unstable against one.", "The values with spin–orbit coupling rest on a further run, with no atom moved. All the others leave it out. In our tests on six compounds, our DFT code and VASP differed by 0.01 eV per atom on average in the coupling's effect on the formation energy.", "The hull is built from a list of measured and predicted phases of these elements, in the same method. Most of those were relaxed by a learned potential and then loosely by DFT, which in a few left the potential's cell as it was.", "In our tests the cohesive energies of 22 transition metals missed by 0.4 eV per atom on average, and a compound carries its elements' errors in proportion.", "The states at the Fermi level are averaged over about 0.1 eV.", "The formation energy is relative to fcc Pt, fcc Cu and α-Ga.", "Our list of phases has no other structure of this formula, so none was compared."], "structure": {"cell": {"a": 6.62, "c": 15.686}, "sites": [["Pt", "12c", 0, 0, 0.1611], ["Cu", "6b", 0, 0, 0], ["Ga", "18e", 0.3269, 0, 0.25]], "relaxed_in": "r²SCAN", "before_relaxation": {"source": "a calculated one from the Alexandria database", "space_group": "R-3c", "cell": {"a": 6.723, "c": 15.799}, "sites": [["Pt", "12c", 0, 0, 0.1609], ["Cu", "6b", 0, 0, 0], ["Ga", "18e", 0.3261, 0, 0.25]]}}, "values": {"formation_energy_eV_per_atom": -0.489, "energy_above_hull_meV_per_atom": 62, "cohesive_energy_eV_per_atom": 4.45, "band_gap_eV": 0.0, "states_at_fermi_level_per_eV_per_atom": 0.3, "unenhanced_sommerfeld_coefficient_mJ_per_K2_per_mol_of_atoms": 0.71, "density_g_per_cm3": 11.1, "volume_Å3_per_atom": 16.53, "magnetic_order": "none", "formation_energy_with_spin_orbit_eV_per_atom": -0.472, "band_gap_with_spin_orbit_eV": 0.0, "states_at_fermi_level_with_spin_orbit_per_eV_per_atom": 0.31, "dimensions_of_bonding": 3, "is_polar": false, "nearest_neighbours_Å": {"Pt–Cu": 2.53, "Pt–Ga": 2.54}, "neighbours": {"Pt": "1 Cu at 2.53 Å, 6 Ga (3 at 2.54 and 3 at 2.57 Å) and 1 Pt at 2.79 Å", "Cu": "2 Pt at 2.53 Å and 6 Ga at 2.58 Å", "Ga": "4 Pt (2 at 2.54 and 2 at 2.57 Å) and 2 Cu at 2.58 Å"}, "shortest_distances_of_other_pairs_Å": {"Ga–Ga": 3.39}, "lowest_mixture_of_other_formulas": [{"formula": "PtGa2", "space_group": "Fm-3m", "share_of_atoms": 0.5, "formation_energy_eV_per_atom": -0.63, "structure_is_from": "the Materials Project"}, {"formula": "PtGa", "space_group": "P6_3/mmc", "share_of_atoms": 0.333, "formation_energy_eV_per_atom": -0.708, "structure_is_from": "Alexandria"}, {"formula": "Cu", "share_of_atoms": 0.167}], "energy_above_that_mixture_meV_per_atom": 62}, "notes_on_the_results": {"notes": ["No lower state came from starting with parallel spins."]}, "run_times": {"relaxation_and_ground_state": ["The learned potential PET-MAD, first guess at the structure, which DFT may not use (12 atoms): 25 s on 4 vCPUs (AMD EPYC).", "Our DFT code, r²SCAN single point, 5 runs (12 atoms): from 13 s (243 k-points, light settings) to 29 s (8×8×8 k-mesh) on 4 vCPUs (Intel Xeon), summing to 1.7 min.", "Our DFT code, r²SCAN relaxation, 2 runs (12 atoms): 9 s (8×8×8 k-mesh, 4 steps) and 18 s (6×6×6 k-mesh, 5 steps) on 16 vCPUs.", "Our DFT code, r²SCAN single point with band energies (12 atoms, 6×6×6 k-mesh, bands at 116 k-points): 14 s on 16 vCPUs (Intel Xeon).", "Our DFT code, r²SCAN single point with density of states (12 atoms, 98 k-points, 784-point k-mesh for the density of states): 5 s on 16 vCPUs (AMD EPYC).", "Our DFT code, r²SCAN+SOC single point with density of states (12 atoms, 98 k-points, 784-point k-mesh for the density of states): 26 s on 16 vCPUs (Intel Xeon).", "Together these used 28 vCPU-minutes."]}}